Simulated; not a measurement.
{"film": "amorphous In–Ga–Zn oxide (In:Ga:Zn = 2:3:1)", "defect": "one added H", "method": "Plane-wave PAW DFT in VASP 6.6.1, with the potentials In_d, Ga_d_GW, Zn, O and H, at 450 eV, in a periodic amorphous cell of about 72 metal atoms, made self-consistent at the one k-point (¼, ¼, ¼). Each run begins with a rough one in PBEsol, which in a charged cell gives a BRMIX warning, as it starts from neutral atoms. Every run is a single point at a structure that r²SCAN relaxed in our DFT code, in a cell that a learned potential had quenched. A defect's structure is a minimum from a search about one site. It needn't be the lowest there, nor its charge the stable one. The cell has one defect for about 100 O, and a uniform background cancels any charge. Its O are matched to the perfect film's by the least movement, which also names any vacant site, and a distance from the defect is from the nearest of that site and its H. r²SCAN and LAK are meta-GGAs, and HSE06 is a screened hybrid. A shift is a core electron's binding energy, as XPS sees it, less its element's mean in the perfect cell. An initial-state shift has no hole, and is that of the depth of r²SCAN's 1s level, for the metals too. A shift with the hole comes from the cost in total energy of taking an electron from one atom's O 1s, In 3d, Ga 2p or Zn 2p shell and out of the cell, while the valence electrons relax, without spin, and the atoms and the other core electrons are held. That cost less the 1s level's depth is set against its mean over eight O, or two atoms of that metal, drawn at random from the perfect cell, and the difference is added to the initial-state shift. A defect's cell is aligned with the perfect one on the levels of the half of the atoms that lie furthest from the defect. The atoms described are any hydroxyl's O, the nearest metal to any H on metal and, where electrons are trapped, the nearby metal or pair of metals whose spheres gain most s electrons in r²SCAN. Beside an H, those must also match the metals that hold the electrons in our DFT code. If that leaves no O or no metal, the most changed one is added, which is that within 4 Å whose 1s level the defect moves most, up or down. In, Ga and Zn count as bonded to O within 2.65, 2.35 and 2.5 Å, and to H within 2.45, 2.2 and 2.25, and H to O within 1.3.", "film's_making": "The film is modelled by 8 cubic, periodic and stoichiometric cells of 174 atoms, with no surface and no hydrogen of their own. A learned potential cooled each from a melt, at 10 K/ps from 1,900 to 700 K, at no pressure. r²SCAN relaxed the cells to zero pressure, though a cube keeps a shear stress of about 1 GPa, and aged them: it put a vacancy (neutral, and +2) or a proton at each O, or a hydride beside each metal atom, relaxed, undid that and relaxed again, and kept any form that was over 0.04 eV lower with no O–O or metal–metal bond. A wider search can still find lower ones. A sputtered or ALD film isn't made so, and its structure may differ.", "known_errors": "An initial-state shift can have the wrong sign beside a defect: in our first 450 or so defects, r²SCAN's hole added 0.4 to 1.0 eV at a hydroxyl, and took 0.3 to 1.0 eV from a metal with trapped electrons, 0.2 ± 0.1 from a hydride's metal and 0.1 ± 0.2 from an O beside a vacancy. Beside a charged defect that was alone, with no free carriers, the shifts would be roughly 0.2 eV higher for each positive charge and lower for each negative one, which can be 100% of them, and that isn't added. The few drawn atoms leave the zero of the shifts with a hole unsure by about 0.04 eV, or 8% of a shift of 0.5 eV. In five defects' cells, a cutoff of 600 eV or four k-points moved r²SCAN's shifts by at most 0.01 eV, or 2% of their mean size. Between gases, such shifts were within about 5% of those of PySCF with all electrons, though each metal had only two or three gases. No larger cell was tried, and no second code has repeated a film.", "lab_check": "Against hydroxyls' measured O 1s shifts in eight crystalline hydroxides and oxyhydroxides, r²SCAN's were 14% (0.16 eV) off on average, mostly too small, which passes our bar of 25%. LAK's and HSE06's were 12% off. In amorphous InGaZnO₄, ZnGa₂O₄ and ZnAl₂O₄, seven separations of O 1s from a metal's line, less the same in that metal's own oxide, were 92% (0.23 eV) off in r²SCAN, which misses that bar, though the sources themselves scatter by 0.1 to 0.3 eV. The shifts of metal–metal bonds in GaSe and InSe had the right sign and were 33% too small, but are too few for a test. No shift at a vacancy or a hydride was checked.", "series": "XPS shifts: added H atoms in amorphous In–Ga–Zn oxide (In:Ga:Zn = 2:3:1)", "cell": {"name": "cell 3, site 137", "atoms_with_no_defect": "In24 Ga36 Zn12 O102", "side_Å": 12.95, "film's_density_g/cm³": 5.81}, "charge": "+1", "hydrogen_is": "a hydroxyl", "atoms_within_4_Å_of_the_defect_or_described_below,_by_their_numbers_in_this_cell,_xyz_in_Å": "H 174: 0.00 0.00 0.00; O 171: -0.03 0.93 0.29; O 163: -0.63 -1.83 -0.19; Ga 33: 0.42 -2.14 1.29; In 14: 0.50 2.29 -1.21; Ga 48: -2.37 -1.24 -0.36; O 138: 1.79 -1.46 -1.43; O 93: 0.33 0.65 -2.63; In 21: -2.01 1.66 1.19; Ga 36: 0.93 1.89 1.95; O 106: -2.49 0.10 -1.76; O 104: -0.65 1.15 2.77; O 114: 2.20 -1.76 1.27; O 162: -2.90 -0.21 1.04; Ga 27: 2.10 0.03 -2.36; O 122: 2.57 1.22 1.64; Ga 57: -1.25 -0.22 -3.14; O 79: -0.34 -1.76 2.93; O 153: -1.98 2.73 -0.75; O 132: 2.71 1.62 -1.46; O 137: 0.91 3.34 0.70; In 17: 0.39 -2.97 -1.95; Ga 41: 3.02 -2.45 -0.30", "atoms": [{"line": "O 1s of atom 171", "is": "a hydroxyl's O", "neighbours_(and_how_many_O_each_metal_has)": "In at 2.09 Å (6 O), Ga at 2.15 Å (5 O), In at 2.29 Å (6 O); H at 0.978 Å", "from_the_defect_Å": 0.98, "in_the_perfect_film": "Ga at 1.96 Å (4 O), Ga at 2.02 Å (5 O), In at 2.19 Å (6 O), In at 2.35 Å (6 O)", "moved_from_there_Å": 0.34, "initial-state_shift_in_r²SCAN_eV": 0.91, "of_which_the_change_from_the_perfect_film_eV": 0.61, "shift_with_the_hole_eV": {"r²SCAN": 1.47, "LAK": 1.61, "HSE06": 1.5}}, {"line": "Ga 2p of atom 48", "is": "the most changed metal within 4 Å", "neighbours": "O at 1.81, 1.85, 1.85 and 1.94 Å; nearest metal In at 3.05 Å", "from_the_defect_Å": 2.7, "in_the_perfect_film": "O at 1.82, 1.82, 1.85 and 1.93 Å; nearest metal In at 3.03 Å", "moved_from_there_Å": 0.07, "initial-state_shift_in_r²SCAN_eV": 0.09, "of_which_the_change_from_the_perfect_film_eV": 0.16, "shift_with_the_hole_eV": {"r²SCAN": 0.12, "LAK": 0.1, "HSE06": 0.13}}], "other_atoms_within_4_Å": {"columns": "the atom (and its neighbours), its distance from the defect in Å, its initial-state shift in r²SCAN, and the change in that from the perfect film, in eV", "rows": ["O 163 (InGa2) 1.95 0.38 0.48", "Ga 33 (4 O) 2.54 0.13 -0.05", "In 14 (6 O) 2.64 0.36 -0.11", "O 138 (InGa2) 2.71 -0.65 -0.11", "O 93 (InGa2) 2.73 0.03 -0.10", "In 21 (6 O) 2.87 0.06 -0.05", "Ga 36 (5 O) 2.87 0.37 0.14", "O 106 (InGa3) 3.05 0.42 -0.02", "O 104 (In2Ga2) 3.07 0.16 0.13", "O 114 (InGa2) 3.09 -0.10 0.22", "O 162 (In2Ga) 3.09 -0.22 -0.01", "Ga 27 (4 O) 3.16 -0.09 -0.09", "O 122 (In2Ga) 3.28 -0.28 0.11", "Ga 57 (4 O) 3.38 0.01 -0.02", "O 79 (Ga3) 3.44 0.13 0.01", "O 153 (In2Ga2) 3.45 0.64 -0.18", "O 132 (InGa2, was In2Ga2) 3.48 0.78 0.01", "O 137 (InGaZn2) 3.53 0.66 0.04", "In 17 (6 O) 3.57 -0.17 0.12", "Ga 41 (5 O) 3.90 -0.44 0.04"]}, "initial-state_shifts_in_r²SCAN_of_the_cell's_101_O_other_than_a_hydroxyl's": {"mean_change_from_the_perfect_film_of_the_12_within_4_Å_eV": 0.05, "greatest_eV": {"here": 0.92, "at_the_same_sites_in_the_perfect_film": 0.82}, "number_over_+0.8_eV": {"here": 2, "at_the_same_sites_in_the_perfect_film": 3}}, "rough_addition_to_the_shifts_beside_the_defect_if_it_were_alone,_with_no_background_or_free_carriers,_as_a_point_charge_in_the_film's_calculated_static_permittivity_eV": 0.2, "mean_seconds_for_one_hole_on_16_vCPUs,_with_the_last_two_starting_from_r²SCAN's_orbitals": {"the start in PBEsol": 201, "r²SCAN": 299, "LAK": 420, "HSE06": 2116}, "run_times": ["r²SCAN ground state, with core levels and field gradients, in VASP, 2 runs (174 to 175 atoms): 753 to 784 s each on 16 vCPUs (AMD EPYC, Intel Xeon).", "single points with a core hole in r²SCAN, then LAK, then HSE06, in VASP, 2 runs (175 atoms): 2,980 to 3,094 s each on 16 vCPUs (Intel Xeon).", "LAK ground state, with core levels and field gradients, in VASP (175 atoms): 700 s on 16 vCPUs (Intel Xeon).", "HSE06 ground state, with core levels and field gradients, in VASP (175 atoms): 4,153 s on 16 vCPUs (AMD EPYC)."]}